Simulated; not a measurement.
{"formula": "Gd2SiBr2", "space_group": "P-3m1", "property": "magnetocrystalline anisotropy and orbital moments", "method": {"name": "r²SCAN with spin–orbit coupling, in the projected form, by second variation, and then self-consistently", "program": "dft", "known_error": "On insulators of Gd and Eu in our tests, the results that passed our checks missed the measured anisotropy by up to 0.4 meV for each such atom. r²SCAN has no unique form for spins that can tilt. On 60 random magnets with small cells, in the DFT code but with older PAW data and coarser k-meshes, the spin–orbit part in its multicollinear form, which we trust less, differed from the projected form's by a median of 21%, and had the other sign for 6."}, "notes": ["A half-filled f shell has next to no orbital moment, so its own anisotropy is small. In our tests on gadolinium and on compounds of it and of europium, the results that passed our checks missed the measured anisotropy by up to 0.4 meV for each such atom in insulators, in r²SCAN, and by up to 1.8 in metals, in PBEsol.", "The anisotropy is for 0 K, and includes the dipolar energy. We haven't tested the orbital moments against measurements.", "The remaining notes are on the crystal's structure and ground state.", "r²SCAN+rVV10 can choose the wrong magnetic order, or give one to a crystal that really has none."], "caution": "The crystal's structure or ground state is in some doubt; see the notes after the results.", "values": {"anisotropy_constant_MJ_per_m3": 0.036, "anisotropy_energy_meV_per_magnetic_atom": 0.016, "easy_axis": "a", "hard_axis": "[0.50 1 −0.05]", "direction_is_clear_of_the_known_error": false, "orbital_moments_μB": {"spins along a": {"Gd": 0.011}, "spins along [0.18 0.36 1]": {"Gd": 0.01}}}, "structure": {"cell": {"a": 4.147, "c": 9.848}, "sites": [["Gd", "2d", "1/3", "2/3", 0.1642], ["Si", "1a", 0, 0, 0], ["Br", "2d", "1/3", "2/3", 0.6574]], "relaxed_in": "r²SCAN+rVV10", "starting_structure": "a calculated one from the Alexandria database"}, "ground_state": {"method": "r²SCAN+rVV10", "program": "dft", "energy_above_hull_meV_per_atom": 0, "magnetic_order": "antiferromagnetic"}, "notes_on_the_results": {"notes": ["In the calculated order, spins are opposed in 1/3 of the Gd–Gd pairs at 4.02 Å and in 2/3 at 4.15 Å. The real crystal's pattern can be another.", "Spin–orbit coupling is added to the collinear state by second variation, and then self-consistently. In r²SCAN the spin moments within atomic spheres are Gd ±7.04 μB. Without spin–orbit coupling, and on a rough k-mesh, the gap is about 0.2 eV. With the coupling, the narrowest in the self-consistent runs is 0.20 eV.", "The easiest direction comes out as a. Spins along [0.18 0.36 1] cost 0.0163 meV per magnetic atom more, and along [0.50 1 −0.05], the hardest, 0.2959. The barrier between the first two is K = 0.036 MJ/m³, to within about 0.005 from the k-points and their smearing. K is less than semilocal functionals can miss by for half-filled f shells, so which direction is easier isn't settled. The order has less symmetry than the crystal, and this is for the domain whose spins are reversed by the shortest step along [110] and kept by that along a.", "In meV per magnetic atom, the energy along [0.18 0.36 1] less that along a is made of −0.0128 from spin–orbit coupling in second variation, +0.0011 from making it self-consistent and +0.0279 from the dipolar fields between the atoms (without a sample's shape). Half the change in each element's spin–orbit energy is Gd −0.0045, Si −0.0009, Br −0.0038. That splits what two elements cause together equally between them, and would add up to the first part if second order were exact.", "Orbital moments are means over a site's atoms, projected on orthogonalised (Löwdin) atomic orbitals, in second variation, and positive where parallel to the atom's spin.", "The dipolar part is summed over the spin density of the run without spin–orbit coupling. It leaves out each atom's field on itself, taking an atom to be all the points that lie nearest to it. With touching spheres as the atoms, it would be +0.0282 meV per magnetic atom, in place of +0.0279.", "In its projected form, r²SCAN sees the spin density only along the direction that is being tested, so a tilt of the spins away from that direction has no exchange field.", "The finest k-mesh has 576 points, with a smearing of 0.05 eV. The directions are compared by their free energies at that smearing. The PAW data and the cutoff, of 429 eV, are the defaults of the DFT code.", "The remaining notes are on the crystal's structure and ground state.", "In r²SCAN+rVV10, a gap as narrow as this crystal's is often half the real one, or less."]}, "run_times": {"this_property": ["r²SCAN single point (10 atoms, 72 k-points, spin-polarised): 6 s on 16 vCPUs (Intel Xeon).", "NumPy and SciPy, dipolar sum over the spin density: 2 s on 16 vCPUs (Intel Xeon).", "r²SCAN single point with force-theorem magnetic anisotropy, continued from the converged state (10 atoms, 72 k-points, 576-point k-mesh for the non-self-consistent bands, spin-polarised): 58 s on 16 vCPUs (Intel Xeon).", "r²SCAN+SOC single point, 4 runs (10 atoms, 576 k-points, non-collinear): 1.7 to 1.8 min each on 16 vCPUs (Intel Xeon), summing to 7.0 min.", "Together these used 2.2 vCPU-hours."]}}